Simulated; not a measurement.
{"formula": "Ni3RuGa4", "space_group": "P4/mmm", "property": "relaxed structure and formation energy", "method": {"name": "r²SCAN", "program": "dft", "known_error": "On alloys and other crystals with few anions or none in our tests, it missed measured formation enthalpies by 0.05 eV per atom and volumes by 1.5% on average. Its competing phases and elements may have used any of our builds. Put on one zero, their energies agreed within 0.13 meV per atom in nine of ten, but about one magnetic run in fifty ended in another state."}, "notes": ["A learned potential took the relaxation's first steps, and DFT finished it. No distortion of lower symmetry was looked for, except any that an order of spins or orbitals brings, so the crystal may be unstable against one.", "The hull is built from a list of measured and predicted phases of these elements, in the same method. Most of those were relaxed by a learned potential and then loosely by DFT, which in a few left the potential's cell as it was.", "In our tests the cohesive energies of 22 transition metals missed by 0.4 eV per atom on average, and a compound carries its elements' errors in proportion.", "The states at the Fermi level are averaged over about 0.1 eV.", "A label such as Ni1 counts that element's sites, in the structure's order.", "The formation energy is relative to ferromagnetic fcc Ni, hcp Ru and α-Ga.", "Our list of phases has no other structure of this formula, so none was compared."], "values": {"formation_energy_eV_per_atom": -0.36, "energy_above_hull_meV_per_atom": 44, "cohesive_energy_eV_per_atom": 4.31, "band_gap_eV": 0.0, "states_at_fermi_level_per_eV_per_atom": 0.37, "unenhanced_sommerfeld_coefficient_mJ_per_K2_per_mol_of_atoms": 0.88, "density_g_per_cm3": 9.33, "volume_Å3_per_atom": 12.37, "magnetic_order": "none", "dimensions_of_bonding": 3, "is_polar": false, "nearest_neighbours_Å": {"Ni–Ga": 2.49, "Ru–Ga": 2.56}, "neighbours": {"Ni1": "8 Ga at 2.51 Å and 2 Ni at 2.66 Å", "Ni2": "8 Ga (4 at 2.49 and 4 at 2.55 Å), 1 Ni at 2.66 Å and 1 Ru at 2.86 Å", "Ru": "8 Ga at 2.56 Å, 2 Ni at 2.86 Å and 4 Ru at 3.00 Å", "Ga1": "8 Ni (4 at 2.49 and 4 at 2.51 Å) and 2 Ga at 2.69 and 2.73 Å", "Ga2": "4 Ni at 2.55 Å, 4 Ru at 2.56 Å and 6 Ga (1 at 2.73, 1 at 2.88 and 4 at 3.00 Å)"}, "lowest_mixture_of_other_formulas": [{"formula": "NiGa", "space_group": "P6/mmm", "share_of_atoms": 0.625, "formation_energy_eV_per_atom": -0.402, "structure_is_by_analogy": true}, {"formula": "NiRu2Ga3", "space_group": "Cmmm", "share_of_atoms": 0.375, "formation_energy_eV_per_atom": -0.408, "structure_is_by_analogy": true}], "energy_above_that_mixture_meV_per_atom": 44}, "structure": {"cell": {"a": 2.995, "c": 11.033}, "sites": [["Ni", "1a", 0, 0, 0], ["Ni", "2g", 0, 0, 0.2407], ["Ru", "1b", 0, 0, 0.5], ["Ga", "2h", 0.5, 0.5, 0.122], ["Ga", "2h", 0.5, 0.5, 0.3695]], "relaxed_in": "r²SCAN", "before_relaxation": {"source": "a calculated one from the Alexandria database", "space_group": "P4/mmm", "cell": {"a": 3.02, "c": 11.269}, "sites": [["Ni", "1a", 0, 0, 0], ["Ni", "2g", 0, 0, 0.242], ["Ru", "1b", 0, 0, 0.5], ["Ga", "2h", 0.5, 0.5, 0.1223], ["Ga", "2h", 0.5, 0.5, 0.3698]]}}, "notes_on_the_results": {"notes": ["The NiGa in the mixture lies 41 meV per atom below a measured form, which is in space group Pm-3m (COD 1523760).", "No lower state came from starting with parallel or opposed spins."]}, "run_times": {"relaxation_and_ground_state": ["The learned potential PET-OMat, first guess at the structure, which DFT may not use (8 atoms): 7 s on 4 vCPUs (Intel Xeon).", "r²SCAN single point, 12 runs: from 7 s (8 atoms, 392 k-points, light settings) to 26 s (16 atoms, 162 k-points, spin-polarised, light settings) on 4 vCPUs (AMD EPYC), summing to 2.9 min.", "r²SCAN single point (16 atoms, 200 k-points, spin-polarised, light settings): 12 s on 16 vCPUs (AMD EPYC).", "r²SCAN relaxation (8 atoms, 392 k-points, 7 steps): 19 s on 4 vCPUs (AMD EPYC).", "r²SCAN relaxation (8 atoms, 864 k-points, 4 steps): 8 s on 16 vCPUs (AMD EPYC).", "r²SCAN single point with band energies (8 atoms, 486 k-points, bands at 207 k-points): 21 s on 4 vCPUs (AMD EPYC).", "Together these used 20 vCPU-minutes."]}}